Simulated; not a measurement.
{"formula": "ErPtAl", "space_group": "Pnma", "property": "relaxed structure and formation energy", "method": {"name": "r²SCAN", "program": "our DFT code", "known_error": "On compounds of trivalent lanthanides with 4f in the core in our tests, it missed measured volumes by 1.5% and five formation enthalpies by 0.1 eV per atom on average. Its competing phases and elements may have used one too. Put on one zero, their energies agreed within 0.13 meV per atom in nine of ten, but about one magnetic run in fifty ended in another state."}, "notes": ["A learned potential took the relaxation's first steps, and DFT finished it. No distortion of lower symmetry was looked for, except any that an order of spins or orbitals brings, so the crystal may be unstable against one.", "The values with spin–orbit coupling rest on a further run, with no atom moved. All the others leave it out. In our tests on six compounds, our DFT code and VASP differed by 0.01 eV per atom on average in the coupling's effect on the formation energy. The coupling's change in the states at the Fermi level is from a coarse mesh of k-points, which in our tests left it up to 0.06 per eV per atom off.", "The hull is built from a list of measured and predicted phases of these elements, in the same method. Most of those were relaxed by a learned potential and then loosely by DFT, which in a few left the potential's cell as it was.", "The states at the Fermi level are averaged over about 0.1 eV.", "The formation energy is relative to hcp Er (taken without spin, though weak 5d moments would lower it by about 20 meV per atom), fcc Pt and fcc Al.", "Er is calculated as trivalent, with its 4f electrons held in the core, so their moment and levels are left out. Its PAW file is pslibrary's, regenerated with an added f projector that was set by agreement with VASP.", "Holding 4f in the core leaves false steps in formation energy from one lanthanide to the next. The energy above the hull mostly cancels these steps. A frozen 4f shell overstates the lanthanides' contraction. In our r²SCAN tests against measured cells, insulators' volumes were typically 2% too large with Pr or Nd and 1 to 2% too small with Dy to Tm, against 0.5% too large with Y, La or Lu.", "Its values with spin–orbit coupling are our DFT code's without it, plus the changes that VASP finds in r²SCAN, since our DFT code can't add it with our PAW files that hold 4f electrons in the core."], "caution": "Some of these results are doubtful; see the notes after them.", "structure": {"cell": {"a": 6.803, "b": 4.381, "c": 7.688}, "sites": [["Er", "4c", 0.0292, 0.25, 0.1808], ["Pt", "4c", 0.27, 0.25, 0.8821], ["Al", "4c", 0.1435, 0.25, 0.5629]], "relaxed_in": "r²SCAN", "before_relaxation": {"source": "a calculated one from the Materials Project", "space_group": "Pnma", "cell": {"a": 6.831, "b": 4.371, "c": 7.683}, "sites": [["Er", "4c", 0.028, 0.25, 0.1812], ["Pt", "4c", 0.2712, 0.25, 0.8831], ["Al", "4c", 0.144, 0.25, 0.5639]]}}, "values": {"formation_energy_eV_per_atom": -1.282, "energy_above_hull_meV_per_atom": 0, "band_gap_eV": 0.0, "states_at_fermi_level_per_eV_per_atom": 0.41, "unenhanced_sommerfeld_coefficient_mJ_per_K2_per_mol_of_atoms": 0.96, "density_g_per_cm3": 11.28, "volume_Å3_per_atom": 19.1, "magnetic_order_without_4f_moments": "none", "formation_energy_with_spin_orbit_eV_per_atom": -1.268, "band_gap_with_spin_orbit_eV": 0.0, "states_at_fermi_level_with_spin_orbit_per_eV_per_atom": 0.41, "dimensions_of_bonding": 3, "is_polar": false, "nearest_neighbours_Å": {"Pt–Al": 2.58, "Er–Pt": 2.82}, "neighbours": {"Er": "5 Pt (1 at 2.82, 2 at 3.01 and 2 at 3.03 Å), 6 Al at 3.04 to 3.25 Å and 4 Er at 3.56 Å", "Pt": "4 Al (1 at 2.58, 1 at 2.60 and 2 at 2.66 Å) and 5 Er (1 at 2.82, 2 at 3.01 and 2 at 3.03 Å)", "Al": "4 Pt (1 at 2.58, 1 at 2.60 and 2 at 2.66 Å), 6 Er at 3.04 to 3.25 Å and 2 Al at 3.09 Å [distorted cuboctahedron]"}, "shortest_distances_of_other_pairs_Å": {"Pt–Pt": 3.96}, "lowest_mixture_of_other_formulas": [{"formula": "ErPtAl2", "space_group": "Cmcm", "share_of_atoms": 0.667, "formation_energy_eV_per_atom": -1.089, "structure_is_by_analogy": true}, {"formula": "ErPt", "space_group": "Pnma", "share_of_atoms": 0.333, "formation_energy_eV_per_atom": -1.438, "structure_is_from": "the Materials Project"}], "energy_above_that_mixture_meV_per_atom": -76}, "notes_on_the_results": {"notes": ["Learned potentials relaxed some other structures of this formula and put them higher, and DFT didn't calculate them, so one may still be lower. The nearest is in space group P-62m, and is estimated to lie about 25 meV per atom higher.", "The relaxed crystal is itself among the listed phases, one from the Materials Project, and the Materials Project or the COD lists a sample in its space group.", "No lower state came from starting with parallel spins."]}, "run_times": {"relaxation_and_ground_state": ["Our DFT code, r²SCAN single point, 4 runs (12 atoms): from 8 s (144 k-points, light settings) to 28 s (144 k-points, spin-polarised, light settings) on 4 vCPUs (AMD EPYC), summing to 78 s.", "Our DFT code, r²SCAN single point (12 atoms, 400 k-points): 8 s on 16 vCPUs (AMD EPYC).", "Our DFT code, r²SCAN relaxation (12 atoms, 168 k-points, 6 steps): 14 s on 16 vCPUs (AMD EPYC).", "Our DFT code, r²SCAN single point with band energies (12 atoms, 210 k-points, bands at 184 k-points): 14 s on 16 vCPUs (AMD EPYC)."]}}